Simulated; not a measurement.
{"formula": "MgAg2Au", "space_group": "P4/mmm", "property": "plasma frequency and Fermi velocity", "method": {"name": "r²SCAN", "program": "The DFT code and BoltzTraP2 26.3.1", "known_error": "In our tests on 28 metals, its plasma frequencies missed the measured ones by 13% in the median and were mostly too high, most of all in the magnets Fe and FeSn, at 1.7 and 2.6 times the measured."}, "notes": ["BoltzTraP2 interpolated the bands from 270 irreducible k-points. The sums over the Fermi surface are at 300 K, without spin–orbit coupling. The plasma frequency is Drude's, unscreened. All electrons are taken to have one mean free path λ, which isn't calculated. Correlations that make electrons heavier are left out."], "caution": "The crystal's structure or ground state is in some doubt; see the notes after the results.", "values": {"plasma_frequency_eV": 8.2, "rms_fermi_velocity_1e5_m_per_s": 12.8, "resistivity_times_mean_free_path_1e-16_ohm_m2": 9.62, "lowest_plasma_frequency_eV": 8.03, "highest_plasma_frequency_eV": 8.54, "resistivity_times_mean_free_path_along_best_axis_1e-16_ohm_m2": 8.96, "resistivity_times_mean_free_path_along_worst_axis_1e-16_ohm_m2": 9.99}, "structure": {"cell": {"a": 4.041, "c": 4.255}, "sites": [["Mg", "1a", 0, 0, 0], ["Ag", "2e", 0, 0.5, 0.5], ["Au", "1c", 0.5, 0.5, 0]], "relaxed_in": "r²SCAN", "starting_structure": "a calculated one from the Alexandria database"}, "ground_state": {"method": "r²SCAN", "program": "dft", "energy_above_hull_meV_per_atom": 47, "magnetic_order": "none"}, "notes_on_the_results": {"notes": ["The plasma frequency is 8.03 eV in the ab plane and 8.54 along c, with a root mean square of 8.20. On their own k-mesh, these sums have 0.27 states per eV and atom at the Fermi level.", "The resistivity times λ is 9.99 × 10⁻¹⁶ Ω m² in the ab plane and 8.96 along c, with a harmonic mean of 9.62.", "The remaining notes are on the crystal's structure and ground state.", "The crystal's relaxation began in space group Pmmm with 4 atoms in the primitive cell, and ended within 0.03 Å of the higher symmetry of space group P4/mmm.", "Another structure of this formula, one from OQMD in space group I4/mmm, lies 6 meV per atom below the crystal."]}, "run_times": {"this_property": ["r²SCAN single point with band energies, 3 runs (4 atoms, 588 k-points): from 4 s (bands at 112 k-points) to 7 s (bands at 320 k-points) on 4 vCPUs (AMD EPYC), summing to 17 s.", "BoltzTraP2, band interpolation and Boltzmann transport, 2 runs (4 atoms, 3 bands): 7 s (112 irreducible k-points) and 8 s (270 irreducible k-points) on 4 vCPUs (Intel Xeon).", "Together these used 2.1 vCPU-minutes."]}}